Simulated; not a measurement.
{"formula": "SrCa7Mn6Ti2O23", "space_group": "P1", "property": "band gap", "method": {"name": "HSE06, without phonons or spin–orbit coupling", "program": "dft", "known_error": "In our tests HSE06 and r²SCAN disagreed on which magnets are half-metals, as on Co₂MnSi and Co₂FeSi, and we have no test of one spin's gap against measurement."}, "notes": ["HSE06 exaggerates a metal's splitting of the spins, and can make a half-metal of one that really has no such gap, or no moments.", "The calculation keeps the crystal's symmetry, so it could miss a gap that needs orbitals or charges to order, or atoms to pair.", "The remaining notes are on the crystal's structure and ground state.", "r²SCAN+U can choose the wrong magnetic order, or give one to a crystal that really has none."], "caution": "The crystal's structure or ground state is in some doubt; see the notes after the results.", "values": {"band_gap_eV": 0.0, "gap_of_one_spin_eV": 3.79, "sizes_of_the_largest_moments_within_atomic_spheres_μB": {"Mn": 3.21}}, "structure": {"cell": {"a": 7.531, "b": 7.554, "c": 7.613, "alpha": 89.93, "beta": 89.92, "gamma": 89.48}, "sites": [["Sr", "1a", 0.0026, 0.0011, 0.0015], ["Ca", "1a", 0.0203, 0.5184, 0.4859], ["Ca", "1a", 0.0238, 0.024, 0.4926], ["Ca", "1a", 0.5033, 0.4879, 0.0075], ["Ca", "1a", 0.5236, 1.0007, 0.002], ["Ca", "1a", 0.5351, 0.0331, 0.4978], ["Ca", "1a", 0.5596, 0.5092, 0.4986], ["Ca", "1a", 0.9913, 0.4773, 0.0048], ["Mn", "1a", 0.2677, 0.259, 0.2506], ["Mn", "1a", 0.2704, 0.7537, 0.2558], ["Mn", "1a", 0.7648, 0.2575, 0.2508], ["Mn", "1a", 0.7644, 0.7579, 0.2474], ["Mn", "1a", 0.7664, 0.2587, 0.7489], ["Mn", "1a", 0.7689, 0.7565, 0.7504], ["Ti", "1a", 0.2667, 0.2608, 0.7523], ["Ti", "1a", 0.2769, 0.7456, 0.7264], ["O", "1a", 0.0137, 0.2311, 0.7752], ["O", "1a", 0.0162, 0.2304, 0.2272], ["O", "1a", 0.0179, 0.7889, 0.2861], ["O", "1a", 0.0186, 0.7905, 0.7145], ["O", "1a", 0.2303, 0.5086, 0.2028], ["O", "1a", 0.2334, 0.2843, 0.5018], ["O", "1a", 0.2343, 0.5139, 0.8147], ["O", "1a", 0.2996, 1.0001, 0.737], ["O", "1a", 0.298, 0.0052, 0.2864], ["O", "1a", 0.3014, 0.2221, 0.0082], ["O", "1a", 0.3079, 0.6905, 0.5054], ["O", "1a", 0.5136, 0.7316, 0.1924], ["O", "1a", 0.5145, 0.2937, 0.2842], ["O", "1a", 0.5184, 0.2943, 0.7215], ["O", "1a", 0.5193, 0.7234, 0.7994], ["O", "1a", 0.7196, 0.7814, 0.4986], ["O", "1a", 0.73, 0.0079, 0.7772], ["O", "1a", 0.7326, 0.0084, 0.2233], ["O", "1a", 0.7398, 0.2854, 0.9996], ["O", "1a", 0.7884, 0.2259, 0.5002], ["O", "1a", 0.7952, 0.5083, 0.2791], ["O", "1a", 0.8045, 0.5081, 0.7132], ["O", "1a", 0.8145, 0.7301, 0.9986]], "relaxed_in": "r²SCAN+U (U = 1.7 eV on Mn and 1.4 eV on Ti)", "starting_structure": "a calculated one from the Alexandria database"}, "ground_state": {"method": "r²SCAN+U", "program": "dft", "energy_above_hull_meV_per_atom": 41, "band_gap_eV": 0.0, "magnetic_order": "ferromagnetic", "kind_of_order_is_decided_in_this_method": false}, "notes_on_the_results": {"notes": ["It is a half-metal in HSE06: the minority spin has a gap of 3.79 eV, with the Fermi level about 2.1 eV above the gap's lower edge.", "In r²SCAN+U it is a half-metal too.", "The remaining notes are on the crystal's structure and ground state.", "The magnetic order is undecided, since the lowest states are too close to rank with confidence.", "The ground state's Fermi level lies about 0.7 eV above a gap of about 0.3 eV, with 1 electron between them for every 39 atoms.", "The crystal comes out as a metal with its U, which suits insulators: a U favours moments, and an order of charges or orbitals that would open a gap can be missed."]}, "run_times": {"this_property": ["HSE06 single point with band energies, 2 runs (39 atoms, 36 k-points, bands at 9 k-points, spin-polarised): 5.2 to 6.0 min each on 32 vCPUs (Intel Xeon).", "PBEsol+U single point, 6 runs (39 atoms, 8 k-points, spin-polarised): 52 to 76 s each on 4 vCPUs (Intel Xeon), summing to 6.7 min.", "PBEsol+U search for the lowest filling of the orbitals (39 atoms, 8 k-points, spin-polarised, light settings): 2.5 min on 4 vCPUs (Intel Xeon).", "Together these used 6.6 vCPU-hours."]}}